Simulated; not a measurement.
{"formula": "ZrTe", "space_group": "P-6m2", "property": "core-level shift in X-ray photoemission", "of": {"line": "Zr 3d", "reference": "zirconium, in space group 194"}, "method": {"name": "r²SCAN without spin–orbit coupling, with a core electron lifted to the Fermi level on one atom in a supercell of 54 atoms, and the valence electrons relaxed (ΔSCF). Our own script subtracts the reference crystal's result", "program": "VASP 6.6.1", "known_error": "In our tests on 43 lines of metals it missed the measured shifts by 0.3 eV on average, and Pd's and Pt's in intermetallics were about 0.6 too high."}, "notes": ["A positive shift is a higher binding energy than the reference's. The initial-state part is from the level's depth in the ground state, and the screening part is positive where the hole is screened less well than in the reference. Satellites, vibrations and surfaces are left out.", "The level's depth is from the crystal's own cell, and the screening part from two runs of the supercell with the same settings, with the hole and without. There the hole's atom is a species of its own, and the others may have softer PAW files.", "The reference was calculated at its measured structure."], "caution": "The crystal's structure or ground state is in some doubt; see the notes after the results.", "structure": {"cell": {"a": 3.806, "c": 3.869}, "sites": [["Zr", "1a", 0, 0, 0], ["Te", "1d", "1/3", "2/3", 0.5]], "relaxed_in": "r²SCAN", "starting_structure": "a measured one from the Crystallography Open Database"}, "values": {"binding_energy_from_the_fermi_level_eV": 179.79, "binding_energy_shift_eV": 0.99, "initial_state_part_eV": 1.05, "screening_part_eV": -0.06, "counted_from": "the Fermi level", "reference_counted_from": "the Fermi level"}, "ground_state": {"method": "r²SCAN", "program": "our DFT code", "energy_above_hull_meV_per_atom": 0, "magnetic_order": "none"}, "notes_on_the_results": {"notes": ["The remaining notes are on the crystal's structure and ground state.", "The ground state's bands, in r²SCAN, touch or overlap only slightly, and that functional can close a real gap."]}, "run_times": {"this_property": ["VASP, r²SCAN ground state with its core levels, 2 runs (2 atoms): 38 s (5,100 k-points) and 45 s (5,733 k-points) on 16 vCPUs (AMD EPYC).", "VASP, r²SCAN ΔSCF core-level binding energy from a ground state and a core-hole run, 2 runs: 9.2 min (36 atoms, 48 k-points) and 11 min (54 atoms, 3×3×3 k-mesh) on 16 vCPUs (AMD EPYC).", "Together these used 5.8 vCPU-hours.", "Its runs, timed or not, include those on its reference."]}}